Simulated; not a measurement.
{"formula": "SrGeO3", "space_group": "P2_12_12_1", "property": "lattice thermal conductivity", "of": {"temperature_K": 600}, "method": {"name": "the phonons' Boltzmann equation with three-phonon, four-phonon and isotope scattering, and wave-like tunnelling between branches, on forces from r²SCAN", "program": "The DFT code, phono3py 4.13 and FourPhonon 1.3, with our own scripts for the force constants", "known_error": "In our tests near 300 K, some in PBEsol, crystals that were too anharmonic for this method or had imaginary modes came out at 0.3 to 4 times the measured value."}, "notes": ["The crystal is taken as perfectly ordered, and any mixing of its elements on one kind of site, as in a solid solution, would usually lower the conductivity, and greatly if their masses differ widely.", "An element's sites are numbered in the order in which the structure lists them.", "Wavevectors q are in the reciprocal axes of the conventional cell.", "The remaining notes are on the crystal's structure and ground state.", "The gap in r²SCAN is typically 20 to 30% too narrow, by our tests."], "caution": "Some of these results are doubtful; see the notes after them.", "structure": {"cell": {"a": 4.379, "b": 5.532, "c": 12.379}, "sites": [["Sr", "4a", 0.2186, 0.1742, 0.3635], ["Ge", "4a", 0.1769, 0.8152, 0.5806], ["O", "4a", 0.2292, 0.2841, 0.9453], ["O", "4a", 0.2308, 0.1236, 0.585], ["O", "4a", 0.2523, 0.3805, 0.1855]], "relaxed_in": "r²SCAN", "starting_structure": "a guess, made by putting other elements into another crystal's structure, and relaxing or resizing it with learned potentials"}, "values": {"conductivity_W_per_m_K": null}, "ground_state": {"method": "r²SCAN", "program": "dft", "energy_above_hull_meV_per_atom": 38, "magnetic_order": "none"}, "notes_on_the_results": {"notes": ["The conductivity isn't settled, since at 600 K the calculated widths of its phonons are on average 8.8% of their frequencies, and we trust this perturbation theory only up to 8%. The fitted force constants give no imaginary phonon.", "The solution itself came to 1.17 W/(m K), as a mean over directions. That and the figures below may be far off, and count as no values. In our tests, crystals that were too anharmonic mostly came out at 0.4 to 0.9 times their measured conductivities, but CuI at 4 times. The force constants were fitted to the forces in 70 randomly displaced supercells, with Born charges found by perturbation theory with r²SCAN.", "By direction, the solution came to 1.32 W/(m K) along a, 1.22 along b and 0.99 along c.", "The heat capacity is 2.55 MJ/(m³ K). In displacements as large as classical thermal motion's, the cubic forces are 23% of the harmonic ones. The strongest bonds set that figure, which says little of a loosely held atom. Over all the modes, most of which carry little heat, the phonons' widths are on average 8.8% of their frequencies. Four-phonon collisions make 21% of the scattering of those that carry the heat.", "Half of the heat is carried by phonons below 52 cm⁻¹, and nine tenths below 508, in a spectrum that reaches 852 and whose widest gap runs from 616 to 684. Half is carried by free paths of over 4.4 nm, in modes that hold 0.88% of the heat capacity. Half is carried by phonons that are faster than 2.3 km/s, and half by those that live longer than 1.8 ps. These medians follow whichever modes still carry the heat, so more scattering can raise them.", "By frequency, in steps of 100 cm⁻¹ from zero, the shares of the heat are 74, 8, 2, 5, 1 and 6%, with 5% above 600. By branch, counted from the lowest at each wavevector, the first 6 carry 23, 20, 13, 6, 10 and 2%, and the other 54 together 27%.", "These are the 8 modes with the largest shares of the heat on this mesh of 297 wavevectors, each with its number of equivalent wavevectors, its frequency, speed and lifetime, and their joint share: branch 3 at q = (0, 1/9, 0), ×2, 33 cm⁻¹, 4.8 km/s, 11 ps, 4.9%; branch 2 at q = (0, 0, 1/3), ×2, 23 cm⁻¹, 2.3 km/s, 29 ps, 4.6%; branch 1 at q = (1/11, 0, 0), ×2, 17 cm⁻¹, 2.8 km/s, 23 ps, 4.0%; branch 1 at q = (0, 0, 1/3), ×2, 21 cm⁻¹, 2.4 km/s, 18 ps, 3.2%; branch 2 at q = (1/11, 1/9, 0), ×4, 24 cm⁻¹, 2.3 km/s, 14 ps, 2.9%; branch 1 at q = (0, 1/9, 0), ×2, 16 cm⁻¹, 2.2 km/s, 22 ps, 2.3%; branch 5 at q = (1/11, 0, 1/3), ×4, 52 cm⁻¹, 3.4 km/s, 4.1 ps, 2.2%; branch 5 at q = (1/11, 1/9, 1/3), ×8, 60 cm⁻¹, 3.6 km/s, 1.9 ps, 1.9%. The modes nearest Γ also stand for the longer waves that the mesh misses, so their shares, and those of the lowest frequencies, depend on the mesh. The four-phonon rates are sampled at random, so the lifetime and share of a mode that is scattered mostly that way can be far off.", "It would be 18% higher without four-phonon scattering, the same with one isotope of each element, and the same by relaxation times, which treat every collision as resisting the flow. Tunnelling between modes gives 39% of it, or 0.46 W/(m K), which is left out of the shares of the heat above. Our own correction for the longest sound waves, which phono3py's mesh samples poorly, gives 10% of the conductivity. In grains of 100 nm, whose walls scatter every phonon, it is 1.08 W/(m K), or 92% as much. That includes 0.46 W/(m K) of tunnelling, which was calculated again with the walls' scattering added to the modes' widths. Of the heat in those grains, tunnelling aside, half is carried below 56 cm⁻¹ and nine tenths below 526, and the lowest three branches carry 51%. With tunnelling, the conductivity within such a grain is 1.23 W/(m K) along a, 1.12 along b and 0.88 along c. Tunnelling isn't calculated again for the mean values without four-phonon scattering and with one isotope of each element, but is held at 0.46 W/(m K).", "By the fitted force constants, the lowest optical mode at Γ is 45 cm⁻¹, moving the atoms mostly along b, with 40% of its kinetic energy on Ge, 36% on Sr and 24% on O (10% on O1); and the lowest mode of the waves that double the cell, at q = (0, 0, 1/2), is 31 cm⁻¹, moving the atoms mostly along b, with 42% of its kinetic energy on Sr, 36% on Ge and 22% on O. Under 40 cm⁻¹ the fit can be off by tens of cm⁻¹, and can hide a weak instability. A mode can be low because its atoms are heavy, so these shares needn't show which atom is held most loosely.", "At 600 K its phonons are strongly damped. Heat then also shifts their frequencies, which is left out, and can change the value by a third or more.", "A separate calculation of its harmonic spectrum, by frozen waves, found no imaginary mode at its own wavevectors.", "The remaining notes are on the crystal's structure and ground state.", "The crystal lies 38 meV per atom above another structure of this formula, a measured one (COD 1530475) in space group P-1."]}, "run_times": {"this_property": ["Drawing of randomly displaced supercells: 2 s on 4 vCPUs (AMD EPYC).", "r²SCAN single point, 52 runs: from 8 s (100 atoms, 2 k-points) to 32 s (100 atoms, 2×2×2 k-mesh) on 16 vCPUs (AMD EPYC), summing to 10 min.", "r²SCAN single point, 22 runs: from 15 s (60 atoms, 3 k-points) to 22 s (60 atoms, 4 k-points) on 4 vCPUs, summing to 7.0 min.", "r²SCAN DFPT permittivity and Born charges with their ground state (20 atoms, 32 k-points, further k-points of its own for the field's response): 28 s on 16 vCPUs (AMD EPYC).", "phono3py and FourPhonon, phonon Boltzmann transport with three-phonon scattering and randomly sampled four-phonon processes, after a fit of force constants to given forces (20 atoms, 297 three-phonon q-points): 6.2 min on 16 vCPUs (AMD EPYC).", "Together these used 5.0 vCPU-hours."]}}